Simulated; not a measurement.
{"formula": "BaSe", "space_group": "Fm-3m", "property": "relaxed structure and ground state", "method": {"name": "rev-vdW-DF2", "program": "VASP 6.6.1", "in_general": "The crystal is relaxed with density functional theory in VASP, a plane-wave PAW code, using rev-vdW-DF2, a nonlocal van der Waals functional, with spin. DFT starts from a learned potential's guess (PET-MAD or PET-OMat) where that lies near the starting structure, and from the starting structure too where the guess goes far. A few collinear magnetic orders are tried wherever a moment survives, and the relaxation keeps the starting symmetry unless such an order lowers it. All this is at 0 K, for perfectly ordered crystals, without zero-point energy, spin–orbit coupling or a Hubbard U. VASP gives the energies, forces and stresses, and our own optimiser moves the atoms and the cell, with the stress corrected for the finite cutoff."}, "structure": {"cell": {"a": 6.599}, "sites": [["Ba", "4a", 0, 0, 0], ["Se", "4b", 0.5, 0.5, 0.5]], "relaxed_in": "rev-vdW-DF2", "starting_structure": "a measured one from the Crystallography Open Database", "before_relaxation": {"space_group": "Fm-3m", "cell": {"a": 6.6}, "sites": [["Ba", "4a", 0, 0, 0], ["Se", "4b", 0.5, 0.5, 0.5]]}}, "values": {"volume_Å3_per_atom": 35.93, "density_g_per_cm3": 5.0, "formation_energy_eV_per_atom": -2.131, "band_gap_eV": 1.91, "least_direct_gap_eV": 2.11, "magnetic_order": "none"}, "measured": ["Measured at an unlisted temperature: a = 6.600 Å (Wyckoff, Crystal Structures, volume 1, 1963; COD 9008601). The relaxed volume is 0.1% smaller."], "notes_on_the_results": {"notes": ["Relaxed BaSe: space group Fm-3m, 2 atoms in the primitive cell, 35.93 Å³ per atom, 5.00 g/cm³", "Neighbours: Ba has 6 Se at 3.30 Å [BaSe₆ octahedron]. Se has 6 Ba at 3.30 Å.", "Formation energy: −2.131 eV per atom, from bcc Ba (space group Im-3m) and trigonal Se (space group P3_121).", "Magnetism: no moments survive from a start with parallel spins.", "Band gap (rev-vdW-DF2): 1.91 eV, indirect, from Γ to X. The least direct gap is 2.11 eV, at X."]}, "run_times": {"this_calculation": ["VASP, rev-vdW-DF2 single point (2 atoms, 4×4×4 k-mesh, spin-polarised, light settings): 12 s on 16 vCPUs (AMD EPYC).", "The learned potential PET-OMat, finite-difference Hessian to precondition DFT's relaxation, 2 runs (2 atoms): 8 s each on 4 vCPUs (AMD EPYC).", "VASP, rev-vdW-DF2 relaxation, 2 runs (2 atoms, 3 steps): 26 s (4×4×4 k-mesh) and 40 s (7×7×7 k-mesh) on 16 vCPUs (AMD EPYC).", "VASP, rev-vdW-DF2 single point with band energies (2 atoms, 5×5×5 k-mesh, bands at 71 k-points): 25 s on 16 vCPUs (AMD EPYC).", "Together these used 29 vCPU-minutes."]}}